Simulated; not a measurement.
{"formula": "InMo6S8", "space_group": "R-3", "property": "optical response and colour of a metal", "method": {"name": "r²SCAN", "program": "dft", "known_error": "In our tests on 21 metals, its reflectance near 633 nm missed the measured one by 4 percentage points in the median, but by 19 to 28 in copper, TiN and AuAl₂, and in an earlier test by 38 in VN."}, "notes": ["The spectrum is that of independent particles, without local fields or spin–orbit coupling. The free electrons' damping isn't calculated, but taken as 0.1 eV. The transitions between bands are smeared by 0.1 eV, and their lifetimes, which would smooth peaks and dips, are left out.", "A reflectance is a flat surface's at normal incidence, and the colour is that of its mirror reflection in daylight. They and ε are means over polarisations. The film is free-standing and has that mean ε, and the sunlight is AM1.5G. The sphere is far smaller than the wavelength, and a value for a range is a mean over photon energy.", "The lowest plasmon is taken as the first energy at which ε₁ rises through zero with an ε₂ under 2, or under 5 if that zero is sharp. The strongest peak of energy loss can lie far higher. Over 8 eV ε₁ often grazes zero, so the plasmon can be many eV wide, and another zero could have counted. Its energy hasn't been tested against measurement."], "structure": {"cell": {"a": 9.405, "c": 10.905}, "sites": [["In", "3a", 0, 0, 0], ["Mo", "18f", 0.0159, 0.1726, 0.399], ["S", "6c", 0, 0, 0.2317], ["S", "18f", 0.0117, 0.3848, 0.2558]], "relaxed_in": "r²SCAN", "starting_structure": "a calculated one from the Materials Project"}, "values": {"unscreened_plasma_energy_of_free_electrons_eV": 1.66, "least_unscreened_plasma_energy_over_polarisations_eV": 1.46, "polarisation_of_plasmon_and_onset": "along c", "lowest_plasmon_eV": 21.98, "interband_onset_eV": null, "reflectance_percent": {"450 nm": 41, "550 nm": 41, "633 nm": 43, "650 nm": 46}, "permittivity_at_633_nm": {"ε1": 7.2, "ε2": 14}, "interband_ε2": {"0.5 eV": 20, "0.75 eV": 24, "1 eV": 13, "1.25 eV": 7.9, "1.5 eV": 7.4, "2 eV": 12, "3 eV": 14, "5 eV": 10}, "colour_CIELAB": {"L*": 70, "a*": 1, "b*": 0, "C*": 1}, "sunlight_absorbed_by_an_opaque_piece_percent": 57, "daylight_through_a_10_nm_film_percent": 32, "width_of_hyperbolic_range_eV": 0.0, "absorption_of_a_small_sphere_in_water_um2_per_um3": {"400 to 700 nm": 10, "700 to 1350 nm": 3.8}, "mean_interband_ε2_from_800_to_2500_nm": 14}, "ground_state": {"method": "r²SCAN", "program": "dft", "energy_above_hull_meV_per_atom": 13, "magnetic_order": "none"}, "notes_on_the_results": {"notes": ["The free electrons' plasma energy is 1.66 eV (1.5 across c and 2.0 along c). The plasmon is given for light polarised along c, where the crystal conducts best. That polarisation's ε₁ first rises through zero at 0.38 eV, but with an ε₂ of 16 that is too damped to count as a plasmon. The lowest zero that is sharp, or has little loss, is the plasmon at 21.98 eV.", "Up to 8 eV, the mean ε₂ of the transitions between bands has local peaks of 25 at 0.6 eV and 21 at 1.8 eV. For light polarised along c, the ε₂ of the transitions between bands is already over 1 at 0.3 eV, the lowest energy that is looked at, so no onset is given. A clear window, in which it stays under 1 just above the plasmon, is looked for only where the plasmon lies under 5 eV.", "At 633 nm, depending on the polarisation, it reflects 40% across c and 49% along c, a contrast of 8 points by the unrounded values.", "Between 0.5 and 5 eV, a small sphere of it in water absorbs with its most prominent peak at 1.08 eV, where its cross-section for each volume is 6.2 μm² per μm³ and ε is 3.7 + 8.8i for the polarisation that absorbs most. By 5 eV that cross-section has risen further, to 44. The sphere's plasmon needs ε₁ near −3.5 and a small ε₂.", "From 5.41 eV to 5.70 eV, ε₁ is negative for one polarisation and positive for another, and that is the widest of several such stretches. But to count as hyperbolic it has to be larger in size than ε₂ in both, and no such range is 0.05 eV wide. Within that stretch it comes nearest at 5.62 eV, where ε is 1.1 + 10i across c and −1.0 + 9.6i along c."]}, "run_times": {"this_property": ["r²SCAN single point with independent-particle optics (15 atoms, 250 k-points, 111 empty bands): 56 min on 16 vCPUs (AMD EPYC)."]}}